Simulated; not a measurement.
{"formula": "Ta12O29", "space_group": "C2/m", "property": "lattice thermal conductivity", "of": {"temperature_K": 600}, "method": {"name": "the phonons' Boltzmann equation with three-phonon, four-phonon and isotope scattering but none by electrons, and wave-like tunnelling between branches, on forces from r²SCAN", "program": "The DFT code, phono3py 4.13 and FourPhonon 1.3, with our own scripts for the force constants", "known_error": "Our test against measurement left out runs that failed such a check."}, "notes": ["In r²SCAN the crystal has no gap, or one of under 0.1 eV. Heat that electrons carry, which is most of a good metal's, is left out, and so is their scattering of phonons. In our test, InAs, InSb and black phosphorus, whose calculated gaps are under 0.1 eV, came within 13% of their measured conductivities. Cu, TiC and θ-TaN came within 15% of the lattice's part in published calculations that have that scattering, but W was 4 times as high. Al was about 2 to 3.5 times as high as published even without it. TiN, HfN, TaC and NbC, which were checked for their high values, were 4 to 9 times as high as published lattice parts.", "An element's sites are numbered in the order in which the structure lists them.", "The supercells' electrons are smeared by 0.2 eV, which weakens any anomaly that comes from the Fermi surface.", "Wavevectors q are in the reciprocal axes of the conventional cell.", "The values leave out spin–orbit coupling."], "caution": "Some of these results are doubtful; see the notes after them.", "values": {"conductivity_W_per_m_K": null}, "structure": {"cell": {"a": 20.686, "b": 3.841, "c": 15.647, "beta": 113.09}, "sites": [["Ta", "4i", 0.0391, 0, 0.1318], ["Ta", "4i", 0.0677, 0, 0.6], ["Ta", "4i", 0.12, 0, 0.4034], ["Ta", "4i", 0.1452, 0, 0.8699], ["Ta", "4i", 0.2243, 0, 0.1344], ["Ta", "4i", 0.3037, 0, 0.4024], ["O", "2a", 0, 0, 0], ["O", "4i", 0.0316, 0, 0.4387], ["O", "4i", 0.0556, 0, 0.8648], ["O", "4i", 0.0766, 0, 0.2808], ["O", "4i", 0.1019, 0, 0.7246], ["O", "4i", 0.1383, 0, 0.1421], ["O", "4i", 0.1655, 0, 0.5709], ["O", "4i", 0.1894, 0, 0.0016], ["O", "4i", 0.2184, 0, 0.416], ["O", "4i", 0.249, 0, 0.8593], ["O", "4i", 0.2724, 0, 0.2768], ["O", "4i", 0.333, 0, 0.1385], ["O", "4i", 0.3667, 0, 0.5564], ["O", "4i", 0.4152, 0, 0.4156], ["O", "4i", 0.4557, 0, 0.854]], "relaxed_in": "r²SCAN", "starting_structure": "a guess, made by putting other elements into another crystal's structure, and relaxing or resizing it with learned potentials"}, "ground_state": {"method": "r²SCAN", "program": "dft", "energy_above_hull_meV_per_atom": 19, "magnetic_order": "none"}, "notes_on_the_results": {"notes": ["The conductivity isn't settled, since the mesh of phonons is too coarse for it.", "The solution itself came to 2.76 W/(m K), as a mean over directions. That and the figures below may be far off, and count as no values. The force constants were fitted to the forces in 70 randomly displaced supercells, without the long-range forces of Born charges, which need a gap.", "By direction, the solution came to 2.00 W/(m K) along a, 3.76 along b and 2.40 along c, and its principal values are 1.99, 2.54 and 3.76. The lowest lies 7° from a.", "The heat capacity is 2.73 MJ/(m³ K). In displacements as large as classical thermal motion's, the cubic forces are 21% of the harmonic ones. The strongest bonds set that figure, which says little of a loosely held atom. Over all the modes, most of which carry little heat, the phonons' widths are on average 4.8% of their frequencies. Four-phonon collisions make 16% of the scattering of those that carry the heat.", "Half of the heat is carried by phonons below 62 cm⁻¹, and nine tenths below 328, in a spectrum that reaches 1036. Half is carried by free paths of over 7.5 nm, in modes that hold 1.1% of the heat capacity. Half is carried by phonons that are faster than 2.4 km/s, and half by those that live longer than 3.4 ps. These medians follow whichever modes still carry the heat, so more scattering can raise them.", "By frequency, in steps of 100 cm⁻¹ from zero, the shares of the heat are 63, 21, 4, 4, 1 and 2%, with 4% above 600. By branch, counted from the lowest at each wavevector, the first 6 carry 24, 17, 5, 1, 2 and 2%, and the other 117 together 48%.", "These are the 8 modes with the largest shares of the heat on this mesh of 126 wavevectors, each with its number of equivalent wavevectors, its frequency, speed and lifetime, and their joint share: branch 1 at q = (1/3, 0, 0), ×2, 14 cm⁻¹, 2.3 km/s, 160 ps, 5.3%; branch 2 at q = (0, 0, 1/3), ×2, 19 cm⁻¹, 2.3 km/s, 81 ps, 3.9%; branch 1 at q = (1/3, 0, −1/3), ×2, 18 cm⁻¹, 2.3 km/s, 65 ps, 3.1%; branch 1 at q = (1/3, 1/7, 0), ×4, 35 cm⁻¹, 2.8 km/s, 15 ps, 3.0%; branch 2 at q = (1/3, 0, 0), ×2, 20 cm⁻¹, 4.8 km/s, 20 ps, 2.9%; branch 2 at q = (0, 1/7, 0), ×2, 31 cm⁻¹, 2.3 km/s, 30 ps, 2.7%; branch 1 at q = (0, 0, 1/3), ×2, 19 cm⁻¹, 2.3 km/s, 55 ps, 2.7%; branch 1 at q = (0, 1/7, 0), ×2, 29 cm⁻¹, 2.5 km/s, 26 ps, 2.6%. The modes nearest Γ also stand for the longer waves that the mesh misses, so their shares, and those of the lowest frequencies, depend on the mesh. The four-phonon rates are sampled at random, so the lifetime and share of a mode that is scattered mostly that way can be far off.", "It would be 16% higher without four-phonon scattering, the same with one isotope of each element, and the same by relaxation times. Tunnelling between modes gives 31% of it, or 0.86 W/(m K), which is left out of the shares of the heat above. Our own correction for the longest sound waves, which phono3py's mesh samples poorly, gives 9% of the conductivity. In grains of 100 nm, whose walls scatter every phonon, it is 2.34 W/(m K), or 85% as much. That includes 0.86 W/(m K) of tunnelling, which was calculated again with the walls' scattering added to the modes' widths. Of the heat in those grains, tunnelling aside, half is carried below 95 cm⁻¹ and nine tenths below 394, and the lowest three branches carry 34%. With tunnelling, the conductivity within such a grain is 1.65 W/(m K) along a, 3.42 along b and 1.91 along c. Tunnelling isn't calculated again for the mean values without four-phonon scattering and with one isotope of each element, but is held at 0.86 W/(m K).", "By the fitted force constants, the lowest optical mode at Γ is 36 cm⁻¹, moving the atoms mostly along b, with 92% of its kinetic energy on Ta (75% on Ta1); and the lowest mode of the waves that double the cell, at q = (0, 0, 1/2), is 27 cm⁻¹, moving the atoms mostly along b, with 86% of its kinetic energy on Ta (56% on Ta1 and 15% on Ta5) and 14% on O. Under 40 cm⁻¹ the fit can be off by tens of cm⁻¹, and can hide a weak instability. A mode can be low because its atoms are heavy, so these shares needn't show which atom is held most loosely.", "At 600 K its phonons are strongly damped. Heat then also shifts their frequencies, which is left out, and can change the value by a third or more.", "A separate calculation of its harmonic spectrum, by frozen waves, found no imaginary mode at its own wavevectors.", "The remaining notes are on the crystal's structure and ground state.", "The ground state's Fermi level lies about 0.8 eV above a gap of about 2.5 eV, with 2 electrons between them for every 41 atoms."]}, "run_times": {"this_property": ["Drawing of randomly displaced supercells: 5 s on 4 vCPUs (AMD EPYC).", "r²SCAN single point, 74 runs: from 44 s (123 atoms, 12 k-points) to 8.7 min (205 atoms, 18 k-points) on 16 vCPUs, summing to 4.0 h.", "phono3py and FourPhonon, phonon Boltzmann transport with three-phonon scattering and randomly sampled four-phonon processes, after a fit of force constants to given forces (41 atoms, 126 three-phonon q-points): 16 min on 16 vCPUs (AMD EPYC).", "Together these used 68 vCPU-hours."]}}